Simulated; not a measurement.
{"title": "Cl₂ breaking the Si–O back bond of (*O)₂SiF₂, on amorphous SiO₂ with 4.1 OH per nm² (after 1 HF), at site 3", "sort": "cleavage of a back bond", "process": "chemical etching, by neutral molecules or atoms in a vacuum, with no ions, light or solvent", "equation": "(*O)₂SiF₂ + Cl₂(g) → (*O)SiClF₂ + *OCl", "notation": "A star marks an atom that is bound to the rest of the solid, a dot a dangling bond, and (g) one molecule or atom in the gas.", "surface": "amorphous SiO₂ with 4.1 OH per nm². On the reacting Si atom, F took the place of OH. The surface had already been through (*O)₃SiF + HF(g) → (*O)₂SiF₂ + *OH. Each earlier step gave the lowest such product that a search found, whatever its barrier. The values are those of this slab's site 3 alone, and a glass's other sites can differ widely, even with the same formula.", "molecules": ["Cl₂, chlorine"], "series": [{"series": "A molecule breaks one of a surface atom's bonds (the proton's relay: none; the surface: amorphous SiO₂ with 4.1 OH per nm²; the site: 3; the bond: to *O (a back bond); the atom's end groups: F₂; the atom's bonds to the solid: 2; the earlier steps: 1 × HF)", "what_changes": "the etchant", "here": "Cl₂"}, {"series": "A molecule breaks one of a surface atom's bonds (the etchant: Cl₂; the proton's relay: none; the atom's end groups: F₂; the atom's bonds to the solid: 2; the earlier steps: 1 × HF; the kind of bond: one to the solid)", "what_changes": "the surface and its site", "here": "amorphous SiO₂ with 4.1 OH per nm²; site 3; (*O)₂SiF₂; bond to *O (a back bond)"}, {"series": "A molecule breaks one of a surface atom's bonds (the etchant: Cl₂; the proton's relay: none; the surface: amorphous SiO₂ with 4.1 OH per nm²; the site: 3; the atom's end groups at first: F; the kind of bond: one to the solid; the earlier steps' gas: HF)", "what_changes": "the number of earlier steps on that atom", "here": "1, (*O)₂SiF₂, bond to *O (a back bond)"}], "method": {"slab": "The slab was cut from a glass that the learned potential PET-MAD-S 1.6 quenched from the melt, and that r²SCAN+rVV10 relaxed to zero stress. Its lower part is held, and the cut bonds there are capped with H or OH. That potential chose which silanols to condense, and annealed the top, and r²SCAN+rVV10 then chose among several forms. For this record DFT relaxed all but the 34 held atoms of the slab's 102 (Si₂₉H₁₂O₅₉F₂), in a periodic cell of 12.05 by 12.04 Å at 91° (1.45 nm²) that is 25 Å high. The cell's sides and the held atoms' places were set beforehand, with our DFT code, another plane-wave PAW code.", "dft": "Plane-wave PAW DFT in VASP 6.6.1, with a cutoff of 500 eV, the Γ point alone, Gaussian smearing of 0.01 eV and a dipole correction. Each gas is one molecule in a box, at the same cutoff. The PAW datasets are VASP's Cl_h, F_GW_new, H_GW, O_GW_new and Si, whose projectors are applied in real space on slabs. Structures were converged on r²SCAN+rVV10's own forces, to 0.03 eV/Å unless a doubt says otherwise, by our optimiser, in which a learned potential only chooses the next point. Each energy is then a single point from a fresh start, with its total moment held at a whole number. Where a closed shell on a slab had orbitals that polarise easily, or a narrow gap, a start with opposed moments was tried too, and a triplet if that won, if the gap was narrow or, in r²SCAN+rVV10, if one atom had filled and empty levels close together. A molecule with a small gap was tried at other total moments. Other methods began from r²SCAN+rVV10's moments, and on a slab kept an open shell's total. The lowest state is given, and that search can miss a lower one. The values in HSE06-D3(BJ), rev-vdW-DF2 and RPBE are such single points on r²SCAN+rVV10's structures, and not those methods' own minima or saddles. RPBE has no dispersion term, so can put a state that dispersion binds, as it does a large adsorbed molecule, far too high. Short launches in RPBE start each run, seed its spins, and print the charges of r²SCAN+rVV10's orbitals, which they then hold still. Their energies and forces, of which VASP can warn, aren't used. HSE06's exact exchange is on VASP's coarser grid (PRECFOCK = Fast), which by an estimate puts about 1% of such cases off by 0.02 to 0.05 eV, or over 10% of a small value.", "search": "Paths were searched with the potential PET-MAD (PET-MAD-S 1.6, learned from r²SCAN without spin), with D3(BJ) added. From 2 choices of reacting atoms it relaxed 179 poses with the bonds half made, tried to climb from 26 of them to saddles, and drove the bonds from 16 other starts, and found 14 paths, repeats included. 3 of the lowest paths were then tried in DFT. The record gives one that runs downhill from the gas if there is one, and otherwise the lowest, preferring those without side reactions. Each saddle has a negative curvature in DFT, and was followed down on both sides. A lower path, or another reaction altogether, may exist. Any barrier between the gas and the path's start wasn't searched for in DFT. Beside those counts, a second search from 40 new starts, with another learned potential, offered DFT no further path. Paths that begin after some other reaction were refused. The lowest product was also sought by a second search, from new starts.", "clusters": "A value “on a cluster” is the slab's in HSE06-D3(BJ), plus the named method's less HSE06-D3(BJ)'s on H4Cl2F2O2Si2, which is cut from each structure around the reacting atoms, with H on its 4 cut bonds. A gas is its own cluster. Those runs are PySCF's, all-electron and scalar-relativistic (X2C), with density fitting and no counterpoise correction. The functionals are in x2c-TZVPPall with added diffuse functions, and the VV10 and rVV10 terms are evaluated on densities that were converged without them. CCSD(T) is on restricted Hartree–Fock orbitals in x2c-TZVPPall, with a frozen core, and without the empty natural orbitals that MP2 and HSE06 hardly fill. MP2 adds those orbitals and the step to x2c-QZVPPall with diffuse functions, without extrapolating. Whatever the cluster leaves out, such as most of a molecule's binding by dispersion, stays the hybrid's. As a test of the cut, the change from r²SCAN+rVV10 to HSE06-D3(BJ) in the barrier differs by 0.01 eV between cluster and slab, or 0% of that value. In six steps of deposition, ωB97M-V's values on a cluster lay a mean 0.07 eV (6%) from its values on the whole slab in our DFT code, mostly binding more, and 0.19 eV (25%) for one adsorption.", "zero_point_terms": "They are harmonic, from the vibrations of 8 atoms at and around the reacting bonds, with all the others held. DFT's are from central differences of 0.03 Å, which soften the turning of an X–H, so that a free H₂'s or HF's reads up to about 200i cm⁻¹. "}, "known_errors": ["Where 17 saddles from the same search were set against experiments, mostly for small molecules on silicon and metals, r²SCAN+rVV10's energy from the gas was off by 0.38 eV on average (70% of their mean size), and too low in 16. Against seven measured activation energies of eliminations from silanes, halodisilanes and germanes in the gas, r²SCAN+rVV10 with zero-point terms was off by 0.18 eV on average (8%), and missed our mark on the changes between like reactions (0.28 eV off, or about 100% of their mean size). On those molecules ωB97M-V (7%) and CCSD(T) (5%) met our marks. The highest step of one atom's removal didn't predict the measured activation energies of eight whole etches of Si and SiO₂, and missed our mark. Three of those, all by halogens or their atoms, had a stage for which no path to a stable product was found, and the other five were off by 0.8 eV on average (about 80%). These checks, and any counts of repeated searches, are from calculations in our DFT code, another code. The quickest 26 of 28 steps that were searched afresh in both codes had the same sort of outcome, though in one a search found only a part of the path. Their r²SCAN+rVV10 barriers and other energies differed by a mean 0.018 eV (under 2%), and by at most 0.05 eV but for two reaction energies (0.13 and 0.28 eV), whose searches probably found different products. The other 2 weren't compared.", "In a random 44 steps with a whole barrier, a harder search from another seed moved that by a mean 0.04 eV (3%), and lowered no highest saddle by over 0.05 eV, but in two it found only a barrier 0.3 or 0.5 eV (5 or 48%) higher. Of eight with a partial or stray path, it lowered one by 1.05 eV (75% of those barriers' mean). Of 11 with no barrier, it gave a saddle in one. ", "Energies are electronic ones, extrapolated to no smearing, with no zero-point, thermal or entropy terms and no spin–orbit coupling. They hold for this slab and coverage, and the slab's size wasn't varied for this case.", "A surface that earlier steps prepared may not be in its lowest form. "], "doubts": ["In this step both of the molecule's halves form new bonds. A step in which one atom is taken and the rest escapes as a radical wasn't searched, and may be easier.", "This is one patch of 1.5 nm² of one glass, whose sites differ from each other and from other patches'. It has strained small rings, and hollows about 5 Å deep.", "Some of these results are doubtful; see the notes after them."], "reacting_bonds": {"mechanism_searched": "The reacting Si atom gains Cl, and the O atom from which it parts gains Cl.", "site_and_mechanism": "directly", "bonds_to_form": ["Si79–Cl103", "O70–Cl104"], "bonds_to_break": ["Cl103–Cl104", "Si79–O70"]}, "outcome": "One saddle was found on the path.", "values": [{"quantity": "barrier", "definition": "The energy of the saddle less that of the path's start.", "eV": {"r²SCAN+rVV10": 2.82, "CCSD(T) on a cluster": 3.46, "HSE06-D3(BJ)": 3.14, "rev-vdW-DF2": 2.66, "RPBE": 2.61, "ωB97M-V on a cluster": 3.48}, "agreement": "The slab's 3 methods with dispersion span 0.48 eV, or 17% of r²SCAN+rVV10's value.", "zero_point_term_to_add_eV": {"r²SCAN+rVV10": -0.01}}, {"quantity": "saddle's energy from the gas", "definition": "The energy of the saddle less that of the reactants apart. It's negative where the saddle lies below the gas's level.", "eV": {"r²SCAN+rVV10": 2.46, "CCSD(T) on a cluster": 3.13, "HSE06-D3(BJ)": 2.78, "rev-vdW-DF2": 2.32, "RPBE": 2.72, "ωB97M-V on a cluster": 3.14}, "agreement": "The slab's 3 methods with dispersion agree on the sign, and span 0.46 eV, or 19% of r²SCAN+rVV10's value. RPBE, without dispersion, has the same sign as r²SCAN+rVV10.", "zero_point_term_to_add_eV": {"r²SCAN+rVV10": 0.0}}, {"quantity": "reverse barrier", "definition": "The energy of the saddle less that of the path's end.", "eV": {"r²SCAN+rVV10": 1.51, "CCSD(T) on a cluster": 2.09, "HSE06-D3(BJ)": 1.83, "rev-vdW-DF2": 1.41, "RPBE": 1.73, "ωB97M-V on a cluster": 2.19}, "agreement": "The slab's 3 methods with dispersion span 0.42 eV, or 28% of r²SCAN+rVV10's value.", "zero_point_term_to_add_eV": {"r²SCAN+rVV10": 0.0}}, {"quantity": "largest rise", "definition": "Each method's own largest rise from one state to a later one, between the reactants and the products, among the states that it calculated. In r²SCAN+rVV10 it's from the path's start to the saddle.", "eV": {"r²SCAN+rVV10": 2.82, "CCSD(T) on a cluster": 3.46, "HSE06-D3(BJ)": 3.14, "rev-vdW-DF2": 2.66, "RPBE": 2.72, "ωB97M-V on a cluster": 3.48}, "agreement": "The slab's 3 methods with dispersion span 0.48 eV, or 17% of r²SCAN+rVV10's value.", "zero_point_term_to_add_eV": {"r²SCAN+rVV10": -0.01}}, {"quantity": "adsorption energy", "definition": "The energy of the path's start less that of the reactants apart. It's negative where the gas binds, before it reacts. Only places near the reacting sites were searched.", "eV": {"r²SCAN+rVV10": -0.36, "CCSD(T) on a cluster": -0.34, "HSE06-D3(BJ)": -0.36, "rev-vdW-DF2": -0.34, "RPBE": 0.1, "ωB97M-V on a cluster": -0.34}, "agreement": "The slab's 3 methods with dispersion agree on the sign, and span 0.02 eV, or 6% of r²SCAN+rVV10's value. RPBE, without dispersion, has the opposite sign to r²SCAN+rVV10.", "zero_point_term_to_add_eV": {"r²SCAN+rVV10": 0.01}}, {"quantity": "reaction energy", "definition": "The energy of the path's end less that of the reactants apart. It's negative where the step releases energy. The product is the minimum in which this path ends, and may not be the lowest.", "eV": {"r²SCAN+rVV10": 0.95, "CCSD(T) on a cluster": 1.03, "HSE06-D3(BJ)": 0.95, "rev-vdW-DF2": 0.91, "RPBE": 0.99, "ωB97M-V on a cluster": 0.96}, "agreement": "The slab's 3 methods with dispersion agree on the sign, and span 0.04 eV, or 4% of r²SCAN+rVV10's value. RPBE, without dispersion, has the same sign as r²SCAN+rVV10.", "zero_point_term_to_add_eV": {"r²SCAN+rVV10": 0.0}}, {"quantity": "reaction energy to the lowest product found", "definition": "The same equation's energy, to the lowest product of a separate search over sites and conformers, which a learned potential proposed and DFT relaxed. No path to that product was calculated. This case's series take this value. Its route or site: directly. In it O70 is bonded to Si72 and Cl104; Si79 is bonded to F100, F101, O80 and Cl103; Cl103 is bonded to Si79; Cl104 is bonded to O70. r²SCAN+rVV10 chose that product, and in RPBE the record's other one is lower.", "eV": {"r²SCAN+rVV10": 0.69, "HSE06-D3(BJ)": 0.79, "rev-vdW-DF2": 0.71}}], "rate_constants": {"about": "log₁₀ of rates in s⁻¹ over one saddle at one site, by harmonic transition-state theory. Each takes its method's energies, and r²SCAN+rVV10's quantum vibrations of the atoms that the zero-point terms cover, with those under 50 cm⁻¹ raised to that. The spread is that of the methods with dispersion. It isn't the whole error, since tunnelling, other paths, anharmonic motion and the other atoms' entropy are left out. None is given where a barrier is too low for the theory, or from a molecule that the method binds by under 3kT. They haven't been checked against measurements, and aren't rates of growth or etching.", "tables": [{"of": "From the gas over the saddle. It's for a free site and an ideal gas at 1 Torr, and holds while adsorbed molecules mostly desorb again. None is given where they would mostly fill the site.", "rates": [{"celsius": 25, "log10_per_second": {"r²SCAN+rVV10": -40.2, "CCSD(T) on a cluster": -51.5, "HSE06-D3(BJ)": -45.7, "rev-vdW-DF2": -37.8, "RPBE": -44.6, "ωB97M-V on a cluster": -51.7}, "spread_in_decades": 13.9}, {"celsius": 250, "log10_per_second": {"r²SCAN+rVV10": -22.1, "CCSD(T) on a cluster": -28.5, "HSE06-D3(BJ)": -25.2, "rev-vdW-DF2": -20.7, "RPBE": -24.6, "ωB97M-V on a cluster": -28.7}, "spread_in_decades": 8.0}, {"celsius": 600, "log10_per_second": {"r²SCAN+rVV10": -12.3, "CCSD(T) on a cluster": -16.1, "HSE06-D3(BJ)": -14.2, "rev-vdW-DF2": -11.5, "RPBE": -13.8, "ωB97M-V on a cluster": -16.2}, "spread_in_decades": 4.7}]}, {"of": "From the path's start over the saddle. The molecule can desorb instead, so this doesn't rank gases by how readily they react.", "rates": [{"celsius": 25, "log10_per_second": {"r²SCAN+rVV10": -36.0, "CCSD(T) on a cluster": -46.9, "HSE06-D3(BJ)": -41.5, "rev-vdW-DF2": -33.4, "RPBE": null, "ωB97M-V on a cluster": -47.2}, "spread_in_decades": 13.8}, {"celsius": 250, "log10_per_second": {"r²SCAN+rVV10": -15.6, "CCSD(T) on a cluster": -21.8, "HSE06-D3(BJ)": -18.7, "rev-vdW-DF2": -14.1, "RPBE": null, "ωB97M-V on a cluster": -22.0}, "spread_in_decades": 7.9}, {"celsius": 600, "log10_per_second": {"r²SCAN+rVV10": -4.8, "CCSD(T) on a cluster": -8.5, "HSE06-D3(BJ)": -6.6, "rev-vdW-DF2": -3.9, "RPBE": null, "ωB97M-V on a cluster": -8.6}, "spread_in_decades": 4.7}]}, {"of": "Backwards from the path's end over the saddle.", "rates": [{"celsius": 25, "log10_per_second": {"r²SCAN+rVV10": -14.1, "CCSD(T) on a cluster": -23.8, "HSE06-D3(BJ)": -19.5, "rev-vdW-DF2": -12.3, "RPBE": -17.7, "ωB97M-V on a cluster": -25.4}, "spread_in_decades": 13.1}, {"celsius": 250, "log10_per_second": {"r²SCAN+rVV10": -3.1, "CCSD(T) on a cluster": -8.7, "HSE06-D3(BJ)": -6.2, "rev-vdW-DF2": -2.1, "RPBE": -5.2, "ωB97M-V on a cluster": -9.6}, "spread_in_decades": 7.5}, {"celsius": 600, "log10_per_second": {"r²SCAN+rVV10": 2.7, "CCSD(T) on a cluster": -0.6, "HSE06-D3(BJ)": 0.9, "rev-vdW-DF2": 3.3, "RPBE": 1.5, "ωB97M-V on a cluster": -1.1}, "spread_in_decades": 4.4}]}]}, "states": {"about": "All of these are r²SCAN+rVV10's, unless a key names another method. An atom's number is its place in the cell, and a bonded neighbour is any atom within about 1.3 times the sum of the covalent radii, which at a saddle can be a mere contact. Energies count from the surface before the step, with any arriving gas far away. An imaginary wavenumber is from DFT's curvature along a direction that the optimiser's model gave, so its size is roughly a lower limit. A slab's gap and edges are those of the whole thin slab at its k-points, surface states and underside included, so they aren't the material's own. Where a molecule has no bound empty level, its LUMO is a state of its box. The dipole is the whole cell's, and is positive where its positive end is on top. Bader's charges are from VASP's smooth valence density, in basins that critic2 found, and in tests lay up to 0.23 e from those of our DFT code (about 6% of Si's, and 10% of H's). ", "in_order": [{"state": "the surface before the step", "is": "a minimum", "lengths_Å": {"Si79–O70": 1.61}, "bonded_neighbours_Å": {"O70": "Si79 1.61, Si72 1.64", "Si79": "F101 1.57, F100 1.58, O80 1.61, O70 1.61"}, "bader_charges_e": {"O70": -1.63, "Si79": 3.27}, "gap_eV": {"r²SCAN+rVV10": 6.25, "HSE06-D3(BJ)": 7.37}, "band_edges_from_the_vacuum_eV": {"r²SCAN+rVV10": {"highest_filled": -8.37, "lowest_empty": -2.12}, "HSE06-D3(BJ)": {"highest_filled": -9.31, "lowest_empty": -1.94}}, "dipole_e_Å": -0.68, "angles_deg": {"Si79–O70–Si72": 144}}, {"state": "the arriving gas", "is": "a molecule of Cl₂", "lengths_Å": {"Cl103–Cl104": 1.99}, "bonded_neighbours_Å": {"Cl103": "Cl104 1.99", "Cl104": "Cl103 1.99"}, "bader_charges_e": {"Cl103": 0.0, "Cl104": 0.0}, "homo_lumo_gap_eV": {"r²SCAN+rVV10": 3.5, "HSE06-D3(BJ)": 4.8}}, {"state": "the path's start", "is": "a minimum", "energy_eV": -0.36, "lengths_Å": {"Si79–Cl103": 5.75, "O70–Cl104": 4.13, "Cl103–Cl104": 2.0, "Si79–O70": 1.62}, "bonded_neighbours_Å": {"O70": "Si79 1.62, Si72 1.63", "Si79": "F101 1.57, F100 1.57, O80 1.61, O70 1.62", "Cl103": "Cl104 2.00", "Cl104": "Cl103 2.00"}, "bader_charges_e": {"O70": -1.63, "Si79": 3.27, "Cl103": -0.01, "Cl104": -0.01, "sum over the atoms from the gas": -0.01}, "gap_eV": {"r²SCAN+rVV10": 3.59, "HSE06-D3(BJ)": 4.91}, "dipole_e_Å": -0.74}, {"state": "the saddle", "is": "a saddle", "energy_eV": 2.46, "lengths_Å": {"Si79–Cl103": 2.75, "O70–Cl104": 1.9, "Cl103–Cl104": 2.31, "Si79–O70": 2.98}, "angles_deg": {"Cl104–Cl103–Si79": 49, "O70–Si79–Cl103": 94, "Cl103–Cl104–O70": 170, "Si79–O70–Cl104": 45}, "bonded_neighbours_Å": {"O70": "Si72 1.63, Cl104 1.90", "Si79": "F101 1.56, F100 1.57, O80 1.58, Cl104 2.13", "Cl103": "Cl104 2.31", "Cl104": "O70 1.90, Si79 2.13, Cl103 2.31"}, "bader_charges_e": {"O70": -1.16, "Si79": 3.2, "Cl103": -0.35, "Cl104": -0.08, "sum over the atoms from the gas": -0.43}, "gap_eV": {"r²SCAN+rVV10": 3.47, "HSE06-D3(BJ)": 4.59}, "dipole_e_Å": -0.72}, {"state": "the path's end", "is": "a minimum", "energy_eV": 0.95, "lengths_Å": {"Si79–Cl103": 2.01, "O70–Cl104": 1.69, "Cl103–Cl104": 3.78, "Si79–O70": 4.63}, "bonded_neighbours_Å": {"O70": "Si72 1.67, Cl104 1.69", "Si79": "F101 1.57, F100 1.57, O80 1.60, Cl103 2.01", "Cl103": "Si79 2.01", "Cl104": "O70 1.69"}, "bader_charges_e": {"O70": -1.06, "Si79": 3.21, "Cl103": -0.74, "Cl104": 0.22, "sum over the atoms from the gas": -0.52}, "gap_eV": {"r²SCAN+rVV10": 4.01, "HSE06-D3(BJ)": 5.5}, "dipole_e_Å": -0.65}]}, "structures": {"about": "Positions in Å of the reacting groups and the atoms that hold them, with the vacuum along +z. The minima and saddles are r²SCAN+rVV10's. The slab is periodic in its plane, so two bonded atoms may be printed a cell apart.", "the path's start": "O70 9.71 7.24 14.90; Si72 8.84 5.89 14.57; Si79 10.47 8.01 16.10; O80 12.03 8.27 15.82; F100 9.74 9.38 16.31; F101 10.33 7.18 17.42; Cl103 14.13 3.59 16.09; Cl104 12.23 4.07 15.74", "the saddle": "O70 9.21 7.06 15.05; Si72 8.44 5.70 14.56; Si79 11.00 8.62 16.86; O80 12.38 8.47 16.09; F100 9.96 9.47 16.06; F101 11.07 9.31 18.25; Cl103 11.47 6.48 18.53; Cl104 10.10 6.69 16.69", "the path's end": "O70 8.95 7.52 14.74; Si72 8.53 5.91 14.55; Si79 12.36 8.84 17.59; O80 12.44 8.27 16.10; F100 11.29 9.99 17.68; F101 13.74 9.45 18.01; Cl103 11.86 7.38 18.87; Cl104 9.13 8.04 16.33"}, "notes_on_the_results": {"doubts": ["Another proposed path, which might be lower, came to nothing in DFT. A self-consistent calculation didn't converge."]}, "run_times": ["search for the lowest product with the learned potential PET-MAD and D3(BJ), 3 runs (102 to 104 atoms): 555 to 801 s each on 16 vCPUs (AMD EPYC).", "relaxations with the learned potential PET-MAD and D3(BJ) (102 atoms): 813 s on 8 vCPUs (AMD EPYC).", "search for the step's paths with the learned potential PET-MAD and D3(BJ) (104 atoms): 3,853 s on 16 vCPUs (AMD EPYC).", "starts for a second search with the learned potential PET-MAD and D3(BJ) (104 atoms): 511 s on 8 vCPUs (AMD EPYC).", "searches for saddles and their ends with a learned potential, and not DFT (104 atoms): 184 s on one shared H100.", "first guesses at the step's saddles with the learned potential PET-MAD and D3(BJ) (104 atoms): 320 s on 16 vCPUs (Intel Xeon).", "relaxations with a learned potential, and not DFT (104 atoms): 55 s on one shared H100.", "checks of the proposed structures with the learned potential PET-MAD and D3(BJ) (104 atoms): 21 s on 8 vCPUs (Intel Xeon).", "single points of a molecule or a capped cluster in HSE06-D3(BJ), ωB97M-V, r²SCAN+rVV10, in a triple-zeta basis, in PySCF, 5 runs (2 to 12 atoms): 11 to 134 s each on 8 vCPUs (AMD EPYC, Intel Xeon).", "CCSD(T) of a molecule or a capped cluster in a triple-zeta basis, with MP2 in a quadruple-zeta one, in PySCF, 2 runs (2 to 10 atoms): 8 to 160 s each on 8 vCPUs (AMD EPYC, Intel Xeon).", "CCSD(T) of a molecule or a capped cluster in a triple-zeta basis, with MP2 in a quadruple-zeta one, in PySCF, 3 runs (12 atoms): 248 to 309 s each on 16 vCPUs (AMD EPYC, Intel Xeon)."]}